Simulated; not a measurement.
{"material": "amorphous SiO₂/largely crystalline HfO₂ with an oxide layer of 75% Mg and 25% Y", "family": "dipole layers between amorphous silica and largely crystalline hafnia", "design": {"dopant": "Mg", "codopant": "Y", "share": 25}, "added_cations_1e14_per_cm2": {"Mg": 5.44, "Y": 1.81}, "method": "Learned potentials made this structure. NEP89 quenched the two films, and PET-MAD relaxed them, and then, with every mass set to 25 u, melted the middle of the stack at 5000 K, held it at 3200 K for 4.5 ps, cooled it to 1400 K in 9 ps and then to 100 K, and relaxed it. r²SCAN at 500 eV (PAW, Γ point, dipole correction) then relaxed it for up to 12 steps, towards 0.12 eV/Å. Atoms tagged 0 stayed where the potentials put them, and those tagged 2 moved as one body. The undoped stacks' and crystalline oxides' values were calculated beforehand in the DFT code, with the same PAW files. A threshold shift is the vacuum step of a blank, which is the same stack with a layer of HfO₂, less this stack's.", "check_against_measurements": "This method missed its check: for six elements, differences between mean shifts were 0.32 V off, where 0.25 was allowed and predicting no change gives 0.44. That supports a large change's direction, and not its size. The other quantities are unchecked. Measured with Y alone, in other stacks: −0.14 V for 0.1 nm of its oxide, and −0.22 V for 0.7 nm (Zheng et al., IEEE Transactions on Electron Devices, 2022).", "limits": "There is no silicon channel, gate metal or fixed charge, and the layer was put at the interface by hand. The potentials have no explicit long-range electrostatics. PET-MAD's energies favour large dipoles more than r²SCAN's do, so it probably exaggerates differences between layers. The slab's free faces can set its gap. The melt's height is fixed by an assumed volume for each oxide, which the added thickness mostly repeats.", "note": "This is one small glass. Its step scatters from glass to glass by 0.6 to 1.2 V, depending on the layer, so only the mean of many is a prediction. A state's shares are as the DFT code divides it among the atoms, and another division would give other shares.", "zero_of_the_shifts": "The blank only adds HfO₂ to HfO₂, which should shift nothing, yet its vacuum step lies 0.26 ± 0.05 V from that of the stack with no layer, for an unknown cause. So the zero of these shifts is unsure by about that much, and those from the blank were mostly more negative than the measured ones.", "threshold_shift_of_all_cells_V": {"mean": -0.3, "standard_error": 0.068, "cells": 128, "mean_from_the_stack_with_no_layer": -0.035}, "r2SCAN": {"vacuum_step_hafnia_less_silica_eV": -1.178, "slab_gap_eV": 4.203, "highest_filled_state_shares": {"Si": 0.02, "O": 0.94, "Hf": 0.02, "Mg": 0.01, "Y": 0.01}, "lowest_empty_state_shares": {"Si": 0.0, "O": 0.4, "Hf": 0.6, "Mg": 0.0, "Y": 0.0}, "threshold_shift_V": -0.227, "largest_force_left_eV_per_angstrom": 0.086, "dopants": {"Mg": {"effective_coordination_number": 4.01, "oxygen_bond_angstrom": 2.01, "share_of_its_oxygens_on_Si": 0.74, "share_of_its_oxygens_on_Hf": 0.43}, "Y": {"effective_coordination_number": 5.79, "oxygen_bond_angstrom": 2.254, "share_of_its_oxygens_on_Si": 0.42, "share_of_its_oxygens_on_Hf": 0.67}}, "Si_O_Si_bridges": 39, "oxygens_on_one_Si": 18, "O_O_bonds": 0}, "structure_from_the_learned_potentials": {"cell_angstrom": [10.5, 10.5, 28.0], "elements": "Si O Si O O Si Si O Si O O O O Si O Si O O O O Si O Si O O Si Si Si O O O O Si O O Si O O O Si O O O Si O Si O O O O O O O Si Si O O O O O O O Si Si Si O Si O O Si O O O Hf O O O Hf Hf O Hf O O O O O O O O O O Hf O O O Hf O O O Hf O O O O O Hf O O O Hf O Hf O Hf Hf O Hf O O O O O Hf Hf O Hf Hf O O O Hf O Hf Hf O O Hf O O O Hf O Hf Hf O O Mg O O Y Y O Mg O Mg O Mg Mg Mg O O", "tags": "00001100011011111111101000011110101011010100110101001100111000000000110012211121221212212221111111212211222122122122121112221111221221122122211111111111111111111", "positions_angstrom": [[4.75, 7.036, 8.581], [2.42, 5.132, 5.835], [0.911, 1.338, 6.1], [9.968, 1.146, 5.331], [7.667, 3.293, 11.836], [6.522, 6.098, 10.352], [4.015, 5.354, 6.213], [6.361, 6.863, 8.791], [9.177, 10.267, 5.764], [1.828, 6.424, 8.913], [4.539, 10.016, 13.699], [8.077, 5.046, 7.934], [3.986, 2.07, 13.648], [3.534, 1.161, 10.23], [4.311, 2.467, 10.891], [9.719, 6.391, 14.258], [1.683, 3.438, 13.857], [3.937, 4.414, 12.663], [4.26, 0.918, 8.819], [9.904, 7.229, 9.154], [1.575, 4.842, 9.235], [4.184, 5.686, 7.822], [3.166, 8.697, 10.73], [8.884, 2.545, 8.046], [4.571, 6.675, 5.425], [6.017, 2.934, 6.188], [1.333, 4.062, 6.429], [7.758, 2.723, 13.305], [2.679, 8.219, 12.174], [6.388, 6.988, 11.698], [3.976, 10.137, 10.955], [9.097, 10.41, 7.404], [3.701, 0.668, 14.437], [2.568, 8.235, 5.444], [1.99, 1.262, 10.423], [8.727, 3.839, 7.073], [0.598, 7.23, 14.168], [6.714, 1.091, 9.9], [7.56, 3.459, 5.983], [9.158, 5.745, 9.165], [10.188, 4.301, 6.436], [5.335, 4.953, 10.435], [1.618, 2.688, 5.594], [0.97, 7.788, 8.797], [1.691, 8.886, 9.808], [7.215, 7.68, 12.939], [4.386, 8.223, 7.521], [9.264, 2.069, 13.538], [6.209, 0.022, 7.44], [9.63, 0.935, 9.882], [0.701, 8.116, 7.262], [10.209, 9.089, 5.244], [10.43, 4.73, 9.49], [3.228, 3.555, 13.866], [6.171, 10.5, 5.81], [0.667, 1.459, 7.7], [8.079, 5.658, 10.353], [2.646, 4.46, 10.372], [4.069, 7.585, 9.971], [5.818, 1.536, 5.349], [7.659, 10.104, 5.234], [1.819, 3.884, 7.95], [4.148, 8.184, 5.898], [5.887, 1.155, 8.55], [1.2, 8.951, 5.958], [4.926, 4.071, 5.796], [9.696, 1.158, 8.29], [5.078, 9.391, 5.309], [4.24, 1.016, 15.92], [4.083, 4.08, 11.073], [1.77, 10.483, 5.97], [5.759, 2.565, 7.759], [7.234, 3.684, 14.57], [4.274, 2.512, 22.342], [0.274, 9.516, 20.753], [6.741, 4.194, 19.193], [3.571, 2.229, 18.083], [5.424, 9.353, 18.569], [6.94, 7.762, 21.239], [8.718, 9.827, 18.108], [4.277, 6.011, 22.34], [3.131, 0.763, 22.763], [8.724, 7.008, 13.105], [5.573, 7.76, 22.711], [1.395, 2.562, 16.727], [0.276, 6.014, 20.753], [5.525, 9.514, 20.755], [9.048, 6.6, 15.724], [0.321, 4.262, 22.708], [8.05, 2.512, 20.95], [8.053, 6.012, 20.948], [2.817, 4.054, 17.201], [3.533, 9.78, 18.049], [7.334, 9.263, 12.484], [1.203, 9.439, 16.987], [5.856, 5.97, 18.582], [3.834, 3.932, 15.379], [1.156, 0.815, 18.839], [8.381, 4.262, 22.761], [2.688, 7.922, 17.279], [5.522, 2.513, 20.754], [3.132, 7.763, 22.762], [4.452, 4.555, 18.17], [9.269, 2.577, 16.354], [0.271, 2.511, 20.75], [9.526, 2.511, 22.338], [3.13, 4.263, 22.766], [8.936, 1.726, 18.744], [5.572, 4.261, 22.71], [9.529, 9.511, 22.341], [6.768, 7.807, 19.082], [9.525, 6.011, 22.338], [0.324, 0.763, 22.71], [8.371, 4.579, 16.113], [1.689, 4.262, 21.237], [2.802, 9.513, 20.951], [2.458, 0.722, 17.093], [5.525, 6.012, 20.754], [8.523, 10.18, 15.652], [1.543, 7.798, 19.12], [1.894, 5.969, 17.168], [8.383, 0.764, 22.765], [4.276, 9.512, 22.34], [6.939, 0.762, 21.24], [9.739, 4.758, 14.465], [0.033, 9.386, 18.647], [0.387, 6.012, 18.615], [6.316, 0.732, 18.926], [2.8, 2.513, 20.952], [2.803, 6.011, 20.951], [5.483, 2.65, 18.622], [5.572, 0.764, 22.712], [1.689, 0.762, 21.236], [1.752, 8.78, 13.817], [2.164, 0.218, 14.772], [8.051, 9.513, 20.957], [1.691, 7.762, 21.237], [7.001, 5.829, 16.986], [8.382, 7.759, 22.765], [0.323, 7.764, 22.709], [6.938, 4.262, 21.237], [6.795, 1.372, 13.511], [8.027, 1.032, 17.139], [0.022, 2.703, 18.354], [1.486, 4.168, 19.046], [6.083, 9.304, 16.735], [0.594, 0.151, 10.966], [6.526, 7.628, 14.384], [4.422, 7.389, 18.108], [8.838, 10.433, 13.614], [7.967, 8.122, 16.803], [9.673, 7.518, 18.243], [5.834, 0.095, 12.248], [3.166, 8.176, 15.357], [0.083, 2.95, 14.705], [0.351, 9.856, 12.774], [5.101, 8.683, 15.072], [8.143, 2.282, 10.33], [5.586, 2.572, 15.168], [9.655, 4.606, 17.848], [6.525, 2.469, 16.907]]}, "structure_after_r2SCAN": {"cell_angstrom": [10.5, 10.5, 28.0], "elements": "Si O Si O O Si Si O Si O O O O Si O Si O O O O Si O Si O O Si Si Si O O O O Si O O Si O O O Si O O O Si O Si O O O O O O O Si Si O O O O O O O Si Si Si O Si O O Si O O O Hf O O O Hf Hf O Hf O O O O O O O O O O Hf O O O Hf O O O Hf O O O O O Hf O O O Hf O Hf O Hf Hf O Hf O O O O O Hf Hf O Hf Hf O O O Hf O Hf Hf O O Hf O O O Hf O Hf Hf O O Mg O O Y Y O Mg O Mg O Mg Mg Mg O O", "tags": "00001100011011111111101000011110101011010100110101001100111000000000110012211121221212212221111111212211222122122122121112221111221221122122211111111111111111111", "positions_angstrom": [[4.75, 7.036, 8.581], [2.42, 5.132, 5.835], [0.911, 1.338, 6.1], [9.968, 1.146, 5.331], [7.625, 3.388, 11.613], [6.518, 6.062, 10.307], [4.015, 5.354, 6.213], [6.361, 6.863, 8.791], [9.177, 10.267, 5.764], [1.824, 6.428, 8.897], [4.581, 10.039, 13.432], [8.077, 5.046, 7.934], [3.907, 2.064, 13.385], [3.501, 1.176, 10.117], [4.306, 2.475, 10.742], [9.677, 6.306, 14.05], [1.607, 3.45, 13.531], [3.976, 4.432, 12.531], [4.247, 0.916, 8.722], [9.906, 7.24, 9.148], [1.558, 4.852, 9.219], [4.184, 5.686, 7.822], [3.153, 8.717, 10.654], [8.884, 2.545, 8.046], [4.571, 6.675, 5.425], [6.017, 2.934, 6.188], [1.333, 4.062, 6.429], [7.717, 2.728, 13.042], [2.657, 8.229, 12.083], [6.294, 6.892, 11.673], [3.95, 10.156, 10.827], [9.097, 10.41, 7.404], [3.677, 0.643, 14.148], [2.568, 8.235, 5.444], [1.963, 1.293, 10.334], [8.727, 3.839, 7.073], [0.572, 7.108, 13.972], [6.673, 1.048, 9.925], [7.56, 3.459, 5.983], [9.158, 5.761, 9.154], [10.188, 4.301, 6.436], [5.34, 4.918, 10.293], [1.618, 2.688, 5.594], [0.97, 7.788, 8.797], [1.696, 8.915, 9.747], [7.206, 7.666, 12.785], [4.386, 8.223, 7.521], [9.22, 2.061, 13.257], [6.209, 0.022, 7.44], [9.592, 0.932, 9.869], [0.701, 8.116, 7.262], [10.209, 9.089, 5.244], [10.419, 4.736, 9.472], [3.153, 3.544, 13.629], [6.171, 10.5, 5.81], [0.667, 1.459, 7.7], [8.091, 5.709, 10.339], [2.63, 4.466, 10.338], [4.058, 7.58, 9.952], [5.818, 1.536, 5.349], [7.659, 10.104, 5.234], [1.819, 3.884, 7.95], [4.148, 8.184, 5.898], [5.887, 1.155, 8.55], [1.2, 8.951, 5.958], [4.926, 4.071, 5.796], [9.696, 1.158, 8.29], [5.078, 9.391, 5.309], [4.174, 0.997, 15.643], [4.093, 4.08, 10.953], [1.77, 10.483, 5.97], [5.759, 2.565, 7.759], [7.142, 3.657, 14.288], [4.096, 2.474, 21.961], [0.096, 9.477, 20.373], [6.591, 4.153, 18.818], [3.396, 2.192, 17.753], [5.262, 9.315, 18.221], [6.762, 7.724, 20.858], [8.551, 9.729, 17.787], [4.099, 5.972, 21.96], [2.953, 0.724, 22.383], [8.701, 6.977, 12.914], [5.395, 7.722, 22.33], [1.24, 2.52, 16.347], [0.098, 5.976, 20.372], [5.347, 9.476, 20.374], [9.006, 6.508, 15.512], [0.144, 4.223, 22.327], [7.872, 2.474, 20.569], [7.875, 5.974, 20.567], [2.646, 4.01, 16.912], [3.372, 9.731, 17.702], [7.302, 9.204, 12.222], [1.055, 9.368, 16.567], [5.707, 5.922, 18.212], [3.725, 3.896, 15.142], [1.016, 0.752, 18.454], [8.203, 4.224, 22.38], [2.551, 7.867, 16.941], [5.344, 2.475, 20.374], [2.955, 7.725, 22.382], [4.277, 4.521, 17.875], [9.132, 2.497, 16.088], [0.093, 2.473, 20.37], [9.348, 2.473, 21.957], [2.952, 4.224, 22.385], [8.813, 1.58, 18.441], [5.394, 4.223, 22.33], [9.351, 9.473, 21.961], [6.61, 7.761, 18.707], [9.348, 5.973, 21.958], [0.146, 0.725, 22.33], [8.251, 4.51, 15.85], [1.511, 4.224, 20.857], [2.625, 9.475, 20.57], [2.337, 0.682, 16.728], [5.347, 5.973, 20.373], [8.438, 10.155, 15.36], [1.39, 7.763, 18.748], [1.738, 5.93, 16.819], [8.205, 0.726, 22.385], [4.098, 9.474, 21.959], [6.761, 0.724, 20.859], [9.654, 4.675, 14.215], [-0.115, 9.345, 18.264], [0.22, 5.972, 18.246], [6.175, 0.704, 18.583], [2.622, 2.475, 20.572], [2.626, 5.973, 20.57], [5.315, 2.623, 18.263], [5.395, 0.726, 22.332], [1.511, 0.723, 20.855], [1.637, 8.731, 13.667], [2.132, 0.203, 14.475], [7.873, 9.474, 20.576], [1.513, 7.724, 20.856], [6.84, 5.77, 16.617], [8.204, 7.721, 22.384], [0.146, 7.725, 22.328], [6.761, 4.224, 20.856], [6.777, 1.363, 13.184], [7.84, 0.932, 16.856], [-0.158, 2.621, 17.998], [1.322, 4.115, 18.68], [6.004, 9.4, 16.43], [0.584, 0.187, 10.906], [6.589, 7.696, 14.268], [4.304, 7.364, 17.714], [8.752, 10.43, 13.351], [7.811, 8.056, 16.465], [9.516, 7.472, 17.924], [5.855, 0.097, 11.915], [3.133, 8.167, 15.065], [0.048, 2.899, 14.459], [0.269, 9.806, 12.617], [5.05, 8.703, 14.798], [8.129, 2.302, 10.197], [5.493, 2.577, 14.854], [9.47, 4.535, 17.587], [6.407, 2.464, 16.59]]}, "run_times": ["melt and quench of 2 cells with the learned potential PET-MAD, 64 runs (161 atoms): 2,203 to 5,291 s each on 4 vCPUs (AMD EPYC, Intel Xeon).", "r²SCAN relaxation, 128 runs (161 atoms): 107 to 1,640 s each on 16 vCPUs (AMD EPYC, Intel Xeon).", "HSE06 single point, 4 runs (161 atoms): 355 to 599 s each on 16 vCPUs (AMD EPYC)."]}